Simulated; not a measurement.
{"material": "amorphous Mg₀.₇Y₀.₃O₁.₁₅ on Si", "family": "amorphous insulators on silicon, germanium and other cubic channels", "design": {"channel": "Si", "host": "Mg", "guest": "Y", "share": 0.3, "nitrogen": 0}, "what": "one cell of amorphous Mg₀.₇Y₀.₃O₁.₁₅", "formula": "Mg38Y16O62", "method": "Quenched from the melt with the learned potential PET-MAD, which also gave the vibrations, and relaxed with its cell in r²SCAN (our DFT code). The gap with vibrations is from one snapshot, so its difference from the gap at rest is noisy. A gap is at Γ. It passes over one filled level for every 20 anions, and up to as many empty ones that are spread over fewer than ten atoms. The optical permittivity is from r²SCAN in VASP.", "check_against_measurements": {"summary": "This method failed its check, against internal photoemission from one group on 12 channels and photoemission from seven groups on silicon. Between channels, a change in the insulator's conduction edge over the channel's valence edge was 0.68 eV off (root mean square), where 0.5 was allowed and predicting no change gives 0.70. A change of insulator was 0.69 eV off for electrons, against 0.64, and 0.87 for holes, against 0.92. Without silica, both were about twice as far off as predicting no change. Against internal photoemission, the conduction edges of insulators other than silica lay 0.5 eV too low on silicon, on average, and 0.5 eV too high on germanium. Barriers for holes were 0.7 eV too high on average, and Al₂O₃'s and HfO₂'s on silicon 0.9 to 2.3 eV too high. Nine of the alloy channels weren't compared, SiGe among them. The channel's gap, which the barrier for electrons subtracts, is unchecked, as are the density, the permittivity and the bonds.", "properties": {}}, "caveats": ["By our own rule, a cell is partly crystallised if its cations' strongest Bragg peak is over half a perfect crystal's. Glassy ones have 0.15 to 0.4 of it, and some lie between.", "The hybrid's gaps of these glasses can miss those of real films by about 2 eV either way. Silica's is 9.9 eV against a measured 8.9 (Afanas'ev and Stesmans, 2000)."], "quench_ps": 14.4, "partly_crystallised": false, "density_g_cm3": 3.767, "optical_permittivity_zz": 3.244, "gap_ev": {"r2scan": 3.768, "hse06": 4.712, "dielectric_dependent_pbe0": 5.975, "dielectric_dependent_pbe0_with_vibrations": 5.752}, "cations": {"Mg": {"anions_around": 4.632, "median_bond_angstrom": 2.024}, "Y": {"anions_around": 6.062, "median_bond_angstrom": 2.268}}, "largest_force_left_ev_angstrom": 0.013, "structure_from_learned_potential": {"lattice_angstrom": [[11.413, 0.0, 0.0], [0.0, 11.413, 0.0], [0.0, 0.0, 11.413]], "sites_fractional": [["Mg", 0.6225, 0.1318, 0.3612], ["O", 0.3858, 0.8047, 0.1314], ["O", 0.6092, 0.3944, 0.161], ["Y", 0.6638, 0.2486, 0.6075], ["O", 0.0944, 0.6718, 0.9604], ["O", 0.4512, 0.0007, 0.0024], ["Mg", 0.7687, 0.7824, 0.9673], ["Mg", 0.455, 0.9398, 0.5113], ["O", 0.6117, 0.4227, 0.896], ["Mg", 0.3789, 0.0846, 0.33], ["O", 0.9495, 0.55, 0.736], ["O", 0.7514, 0.6346, 0.582], ["Mg", 0.3371, 0.5917, 0.771], ["Y", 0.2499, 0.4411, 0.2745], ["Y", 0.9656, 0.9948, 0.8943], ["O", 0.8888, 0.4432, 0.0259], ["O", 0.1608, 0.9586, 0.8907], ["Mg", 0.0809, 0.9697, 0.1687], ["Y", 0.5093, 0.7897, 0.9901], ["O", 0.3352, 0.7125, 0.8982], ["Mg", 0.2783, 0.4688, 0.5548], ["Mg", 0.2066, 0.7678, 0.5945], ["O", 0.3376, 0.8752, 0.6364], ["O", 0.5064, 0.1471, 0.2288], ["Mg", 0.7854, 0.2175, 0.8594], ["Mg", 0.5304, 0.258, 0.0946], ["O", 0.4286, 0.9095, 0.3469], ["O", 0.0591, 0.1906, 0.411], ["O", 0.1325, 0.352, 0.915], ["O", 0.3624, 0.3239, 0.5611], ["O", 0.9034, 0.1657, 0.974], ["O", 0.9928, 0.6732, 0.5044], ["Y", 0.5599, 0.5527, 0.5139], ["O", 0.3394, 0.4948, 0.1108], ["Mg", 0.1615, 0.19, 0.2432], ["Mg", 0.2202, 0.3138, 0.7649], ["O", 0.0815, 0.5831, 0.1942], ["O", 0.1334, 0.3532, 0.6224], ["O", 0.7339, 0.0651, 0.2417], ["Mg", 0.4772, 0.7984, 0.6986], ["Mg", 0.7136, 0.368, 0.2963], ["O", 0.8291, 0.6949, 0.1072], ["Mg", 0.0018, 0.7279, 0.0983], ["O", 0.5914, 0.868, 0.5877], ["O", 0.6392, 0.4366, 0.6456], ["O", 0.2491, 0.0916, 0.5337], ["Mg", 0.4795, 0.3312, 0.8411], ["Mg", 0.8954, 0.1404, 0.3483], ["O", 0.3399, 0.4301, 0.8196], ["O", 0.0031, 0.0824, 0.7003], ["Mg", 0.7167, 0.664, 0.2542], ["Mg", 0.2862, 0.8701, 0.259], ["Mg", 0.18, 0.7887, 0.8629], ["Mg", 0.7041, 0.8928, 0.721], ["O", 0.6585, 0.6628, 0.9041], ["Mg", 0.7908, 0.1764, 0.1112], ["O", 0.6688, 0.8874, 0.07], ["O", 0.7949, 0.5186, 0.3024], ["Mg", 0.0443, 0.2533, 0.0283], ["Mg", 0.7045, 0.7846, 0.4913], ["Mg", 0.5768, 0.0231, 0.13], ["O", 0.4933, 0.1132, 0.4837], ["Mg", 0.0588, 0.5188, 0.58], ["O", 0.8514, 0.2738, 0.2393], ["O", 0.6257, 0.3, 0.4216], ["Y", 0.9503, 0.442, 0.2081], ["O", 0.2826, 0.1497, 0.777], ["O", 0.9508, 0.904, 0.0642], ["O", 0.307, 0.6712, 0.2965], ["O", 0.1358, 0.8065, 0.1871], ["O", 0.5753, 0.6446, 0.1481], ["O", 0.8455, 0.8471, 0.8277], ["O", 0.6565, 0.1673, 0.0026], ["O", 0.8138, 0.1505, 0.5048], ["O", 0.7393, 0.068, 0.759], ["Y", 0.9253, 0.7367, 0.6864], ["Mg", 0.8544, 0.585, 0.4494], ["O", 0.4812, 0.6254, 0.6791], ["Y", 0.966, 0.2631, 0.5833], ["Mg", 0.8105, 0.4713, 0.6582], ["Y", 0.2866, 0.0902, 0.9688], ["O", 0.9108, 0.435, 0.5202], ["O", 0.5967, 0.6897, 0.3869], ["Y", 0.2572, 0.6721, 0.0918], ["Y", 0.8182, 0.8984, 0.2031], ["O", 0.1318, 0.8535, 0.4577], ["O", 0.4371, 0.4714, 0.37], ["O", 0.2206, 0.6022, 0.6421], ["O", 0.1602, 0.4967, 0.4291], ["O", 0.3987, 0.2567, 0.9849], ["O", 0.9682, 0.9813, 0.3155], ["O", 0.5645, 0.8786, 0.8223], ["Y", 0.1837, 0.0038, 0.6926], ["Y", 0.1284, 0.6808, 0.3546], ["Mg", 0.9489, 0.8488, 0.4423], ["Mg", 0.3913, 0.1671, 0.6254], ["O", 0.096, 0.8173, 0.7159], ["O", 0.2975, 0.2592, 0.3311], ["Y", 0.5678, 0.0642, 0.863], ["O", 0.8399, 0.8787, 0.5789], ["Mg", 0.4514, 0.3033, 0.4122], ["O", 0.2218, 0.0284, 0.2726], ["Mg", 0.293, 0.3913, 0.9834], ["Mg", 0.2104, 0.2525, 0.4868], ["Mg", 0.4722, 0.7489, 0.2816], ["Mg", 0.6037, 0.5514, 0.7806], ["O", 0.5242, 0.201, 0.7361], ["O", 0.13, 0.1165, 0.0816], ["O", 0.8258, 0.3023, 0.7164], ["O", 0.8179, 0.7742, 0.3515], ["Mg", 0.8535, 0.0397, 0.6292], ["Y", 0.6978, 0.5197, 0.0314], ["O", 0.1098, 0.3382, 0.1737], ["Mg", 0.4895, 0.5093, 0.2063], ["Mg", 0.131, 0.0222, 0.4176], ["Y", 0.018, 0.5059, 0.9029]]}, "structure_after_r2scan": {"lattice_angstrom": [[11.267, -0.046, -0.218], [-0.046, 11.636, -0.065], [-0.218, -0.065, 11.228]], "sites_fractional": [["Mg", 0.6312, 0.136, 0.3747], ["O", 0.3701, 0.8153, 0.1367], ["O", 0.5918, 0.4053, 0.1738], ["Y", 0.6611, 0.2518, 0.6166], ["O", 0.0883, 0.6833, 0.9494], ["O", 0.4524, 0.9955, 0.988], ["Mg", 0.7395, 0.7765, 0.9488], ["Mg", 0.4643, 0.9423, 0.5233], ["O", 0.6403, 0.3964, 0.9039], ["Mg", 0.3755, 0.0812, 0.3444], ["O", 0.9593, 0.5469, 0.7331], ["O", 0.7578, 0.6315, 0.574], ["Mg", 0.3365, 0.5923, 0.7688], ["Y", 0.2386, 0.4332, 0.2616], ["Y", 0.945, 0.0108, 0.8793], ["O", 0.8791, 0.4351, 0.0083], ["O", 0.156, 0.9646, 0.8835], ["Mg", 0.0827, 0.9709, 0.1577], ["Y", 0.4946, 0.7912, 0.9976], ["O", 0.3291, 0.7109, 0.8978], ["Mg", 0.3007, 0.4815, 0.5265], ["Mg", 0.2214, 0.7672, 0.5858], ["O", 0.3494, 0.8772, 0.6445], ["O", 0.5027, 0.1423, 0.2443], ["Mg", 0.7945, 0.3082, 0.8928], ["Mg", 0.5236, 0.2578, 0.1206], ["O", 0.4257, 0.9117, 0.3588], ["O", 0.0536, 0.1885, 0.4108], ["O", 0.1462, 0.3663, 0.9088], ["O", 0.3582, 0.3234, 0.5737], ["O", 0.8956, 0.1832, 0.9711], ["O", 0.9963, 0.6688, 0.4949], ["Y", 0.5692, 0.5596, 0.5212], ["O", 0.3369, 0.5035, 0.1141], ["Mg", 0.1582, 0.1852, 0.241], ["Mg", 0.2432, 0.3247, 0.7509], ["O", 0.0885, 0.5644, 0.1785], ["O", 0.1275, 0.3488, 0.6219], ["O", 0.7375, 0.0658, 0.2474], ["Mg", 0.4898, 0.7913, 0.7036], ["Mg", 0.7108, 0.3736, 0.3031], ["O", 0.8198, 0.6979, 0.0919], ["Mg", 0.9848, 0.7519, 0.0669], ["O", 0.5995, 0.8574, 0.5885], ["O", 0.6381, 0.4373, 0.6529], ["O", 0.2546, 0.0901, 0.5283], ["Mg", 0.4952, 0.3058, 0.8664], ["Mg", 0.8892, 0.1374, 0.3469], ["O", 0.3791, 0.4353, 0.8247], ["O", 0.005, 0.0811, 0.6836], ["Mg", 0.7131, 0.6725, 0.2499], ["Mg", 0.2704, 0.8657, 0.2817], ["Mg", 0.1798, 0.7983, 0.8591], ["Mg", 0.7208, 0.8766, 0.7179], ["O", 0.6287, 0.6418, 0.9093], ["Mg", 0.7905, 0.173, 0.1123], ["O", 0.6601, 0.8911, 0.0729], ["O", 0.7931, 0.5239, 0.2852], ["Mg", 0.0547, 0.2539, 0.0136], ["Mg", 0.7104, 0.782, 0.4856], ["Mg", 0.5715, 0.0288, 0.1341], ["O", 0.5042, 0.1152, 0.5006], ["Mg", 0.0661, 0.5094, 0.5743], ["O", 0.8408, 0.2773, 0.2423], ["O", 0.622, 0.3085, 0.4279], ["Y", 0.9454, 0.4337, 0.1991], ["O", 0.2847, 0.1569, 0.7757], ["O", 0.9416, 0.9234, 0.0551], ["O", 0.3037, 0.6785, 0.3033], ["O", 0.1174, 0.8017, 0.183], ["O", 0.5629, 0.654, 0.1489], ["O", 0.8537, 0.8224, 0.8294], ["O", 0.6392, 0.1623, 0.0269], ["O", 0.7976, 0.1484, 0.5008], ["O", 0.7652, 0.0373, 0.7649], ["Y", 0.9387, 0.7298, 0.6832], ["Mg", 0.8561, 0.579, 0.4427], ["O", 0.4794, 0.6234, 0.6768], ["Y", 0.9616, 0.2619, 0.5855], ["Mg", 0.8122, 0.4743, 0.6569], ["Y", 0.2909, 0.0919, 0.9649], ["O", 0.9041, 0.4313, 0.5138], ["O", 0.5948, 0.6865, 0.3829], ["Y", 0.2476, 0.6757, 0.093], ["Y", 0.8168, 0.9026, 0.1986], ["O", 0.1441, 0.8482, 0.4417], ["O", 0.4237, 0.4762, 0.3901], ["O", 0.2269, 0.5983, 0.6292], ["O", 0.1553, 0.4897, 0.4179], ["O", 0.3943, 0.2598, 0.0012], ["O", 0.9682, 0.9813, 0.3189], ["O", 0.592, 0.8596, 0.8334], ["Y", 0.1859, 0.0046, 0.6898], ["Y", 0.1203, 0.6706, 0.344], ["Mg", 0.956, 0.8439, 0.4371], ["Mg", 0.3952, 0.1655, 0.6325], ["O", 0.1076, 0.8174, 0.7008], ["O", 0.2944, 0.2598, 0.3329], ["Y", 0.5996, 0.0487, 0.8719], ["O", 0.8494, 0.871, 0.5745], ["Mg", 0.4475, 0.3072, 0.4201], ["O", 0.2174, 0.0269, 0.2715], ["Mg", 0.3084, 0.4012, 0.9804], ["Mg", 0.2065, 0.2523, 0.4899], ["Mg", 0.4673, 0.7603, 0.2858], ["Mg", 0.5747, 0.5212, 0.7923], ["O", 0.5368, 0.1864, 0.7514], ["O", 0.1319, 0.1173, 0.0731], ["O", 0.829, 0.3084, 0.722], ["O", 0.8167, 0.7779, 0.3438], ["Mg", 0.8511, 0.0326, 0.6145], ["Y", 0.6889, 0.5254, 0.0442], ["O", 0.0987, 0.3274, 0.1699], ["Mg", 0.4815, 0.5253, 0.2249], ["Mg", 0.1251, 0.0226, 0.4147], ["Y", 0.0232, 0.5112, 0.9069]]}, "run_times": ["r²SCAN and HSE06 on the channel's crystal in our DFT code (8 atoms): 26 s on 16 vCPUs (Intel Xeon).", "melt, quench and vibrations of the glass with PET-MAD, 6 runs (116 atoms): 1,567 to 2,259 s each on 4 vCPUs (AMD EPYC).", "r²SCAN relaxation of the glass in our DFT code, 6 runs (116 atoms): 139 to 597 s each on 16 vCPUs (AMD EPYC, Intel Xeon).", "levels of the glass in our DFT code, once with HSE06 and twice with dielectric-dependent PBE0, 6 runs (116 atoms): 293 to 658 s each on 16 vCPUs (AMD EPYC, Intel Xeon).", "melt and quench of the insulator on the channel with PET-MAD, 10 runs (233 atoms): 1,091 to 3,109 s each on 16 vCPUs (AMD EPYC, Intel Xeon).", "r²SCAN relaxation of the stack in our DFT code, 10 runs (233 atoms): 112 to 345 s each on 16 vCPUs (AMD EPYC, Intel Xeon)."]}